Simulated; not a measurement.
{"formula": "AuRu(PO4)2", "space_group": "P-1", "property": "altermagnetism and spin splitting", "method": {"name": "r²SCAN", "program": "dft", "known_error": "Its classing of a given order agreed with a second analysis for all 137 antiferromagnets in our tests, so it is as sure as the calculated order and structure."}, "notes": ["In the calculated order, spins are opposed in all of the Ru–Ru pairs at 4.69 Å and in none at 5.00 Å. The real crystal's pattern can be another.", "The values leave out spin–orbit coupling.", "The remaining notes are on the crystal's structure and ground state.", "The magnetic orders were compared without spin–orbit coupling, which is strong on Ru, and can change which is lowest.", "r²SCAN can choose the wrong magnetic order, or give one to a crystal that really has none."], "caution": "The crystal's structure or ground state is in some doubt; see the notes after the results.", "structure": {"cell": {"a": 4.694, "b": 4.998, "c": 7.328, "alpha": 81.32, "beta": 87, "gamma": 64.5}, "sites": [["Au", "1a", 0, 0, 0], ["Ru", "1b", 0, 0, 0.5], ["P", "2i", 0.3524, 0.3135, 0.712], ["O", "2i", 0.2253, 0.2243, 0.5542], ["O", "2i", 0.2278, 0.2586, 0.9016], ["O", "2i", 0.2771, 0.8756, 0.2825], ["O", "2i", 0.2886, 0.6448, 0.6674]], "relaxed_in": "r²SCAN", "starting_structure": "a calculated one from the Alexandria database"}, "values": {"is_altermagnet": false, "largest_spin_moment_within_a_sphere_μB": 1.14}, "ground_state": {"method": "r²SCAN", "program": "dft", "energy_above_hull_meV_per_atom": 60, "magnetic_order": "antiferromagnetic"}, "notes_on_the_results": {"notes": ["It isn't an altermagnet, since a translation takes one spin's atoms to the other's, which makes the two spins' bands the same at every k-point. None of the orders that were searched is one.", "The remaining notes are on the crystal's structure and ground state.", "The crystal's relaxation began in space group C2/m with 12 atoms in the primitive cell, and didn't keep that symmetry.", "Against the structure on which the magnetic orders were first compared, the lowest one's relaxation strains the crystal by up to 7.1% and shifts atoms by up to 0.40 Å.", "Without a U, the gap in r²SCAN of a compound with moments on an open d shell can be several times too narrow."]}}